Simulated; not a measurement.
{"formula": "Cr3B4", "space_group": "Immm", "property": "relaxed structure and ground state", "method": {"name": "PBE0", "program": "dft", "in_general": "The crystal is relaxed with density functional theory in a plane-wave PAW code, using PBE0, a hybrid functional with a quarter of exact exchange, with spin. DFT starts from a learned potential's guess (PET-MAD or PET-OMat) where that lies near the starting structure, and from the starting structure too where the guess goes far. A few collinear magnetic orders are tried wherever a moment survives, and the relaxation keeps the starting symmetry unless such an order lowers it. All this is at 0 K, for perfectly ordered crystals, without zero-point energy, spin–orbit coupling, a Hubbard U or long-range dispersion forces. Here r²SCAN relaxes each crystal first and searches its magnetic orders. PBE0 then relaxes it again on a coarser k-mesh, and its energy is corrected to the usual mesh by the change that r²SCAN shows between the two. In HSE06, where we tested it, that leaves an error of about 2 meV per atom in an insulator, and up to 20 in a metal. Where both functionals give a crystal no moments and a gap of over 0.15 eV, and r²SCAN shows that the coarser mesh displaces its structure, that is corrected in the same way.", "caveats": ["In a magnetic alloy or element, PBE0 has several states of the d orbitals, and one of lower symmetry may lie below this one. In our tests in HSE06 one did in four of eight such metals, by 0.04 to 0.21 eV per atom."]}, "notes": ["In a magnetic alloy or element, PBE0 has several states of the d orbitals, and one of lower symmetry may lie below this one. In our tests in HSE06 one did in four of eight such metals, by 0.04 to 0.21 eV per atom.", "PBE0 began from r²SCAN's result, and ran on a coarser k-mesh. Its energy is corrected to the usual mesh by the change that r²SCAN shows between the two, which in a metal leaves it uncertain by 5 to 20 meV per atom."], "structure": {"cell": {"a": 2.926, "b": 3.138, "c": 12.96}, "sites": [["Cr", "2a", 0, 0, 0], ["Cr", "4j", 0.5, 0, 0.1855], ["B", "4i", 0, 0, 0.4342], ["B", "4j", 0.5, 0, 0.3618]], "relaxed_in": "PBE0", "starting_structure": "a measured one from the Crystallography Open Database", "before_relaxation": {"space_group": "Immm", "cell": {"a": 2.952, "b": 2.986, "c": 13.02}, "sites": [["Cr", "2a", 0, 0, 0], ["Cr", "4j", 0.5, 0, 0.1861], ["B", "4i", 0, 0, 0.4351], ["B", "4j", 0.5, 0, 0.3607]]}}, "values": {"volume_Å3_per_atom": 8.5, "density_g_per_cm3": 5.56, "formation_energy_eV_per_atom": -0.21, "band_gap_eV": 0.0, "magnetic_order": "antiferromagnetic", "net_spin_moment_μB_per_formula_unit": 0.0, "largest_atomic_spin_moment_μB": 2.38}, "measured": ["Measured at an unlisted temperature: a = 2.952 Å, b = 2.986 Å and c = 13.020 Å (Acta Chemica Scandinavica, 1961; COD 1511725). The relaxed volume is 3.7% larger. In the measured cell, the relaxed fractional coordinates put every atom within 0.02 Å of its measured place."], "notes_on_the_results": {"notes": ["Relaxed Cr₃B₄: space group Immm, 7 atoms in the primitive cell, 8.50 Å³ per atom, 5.56 g/cm³", "Neighbours: Cr1 has 12 B (8 at 2.31 and 4 at 2.38 Å) and 6 Cr (4 at 2.81 and 2 at 2.93 Å). Cr2 has 7 B (2 at 2.21, 4 at 2.23 and 1 at 2.28 Å) and 8 Cr (4 at 2.72, 2 at 2.81 and 2 at 2.93 Å). B1 has 3 B (1 at 1.70 and 2 at 1.74 Å) and 6 Cr (2 at 2.21 and 4 at 2.31 Å). B2 has 2 B at 1.74 Å (115° apart) and 7 Cr (4 at 2.23, 1 at 2.28 and 2 at 2.38 Å).", "Formation energy: −0.210 eV per atom, from antiferromagnetic bcc Cr (space group Im-3m) and α-rhombohedral B (space group R-3m).", "Magnetism: antiferromagnetic, with no net moment. Spins are opposed in half of the Cr2–Cr2 pairs at 2.72 Å and in half of the Cr1–Cr2 pairs at 2.81 Å. The moments within atomic spheres, whose radii are about 0.4 of each atom's shortest bond and so grow with it, are Cr1 ±1.62, Cr2 ±2.38, B1 ±0.05, B2 ±0.07 μB. This order is the lowest that a search in r²SCAN found from 24 collinear starts. In r²SCAN itself, the best order with opposed spins lies 28 meV per Cr below parallel spins.", "This order strains the crystal by up to 0.7% and shifts atoms by up to 0.03 Å, which is averaged out in the structure above.", "r²SCAN had relaxed the crystal to 8.20 Å³ per atom.", "Band gap (PBE0): none, so it is a metal."]}, "run_times": {"this_calculation": ["r²SCAN single point, 17 runs: from 5 s (7 atoms, 576 k-points, light settings) to 28 s (7 atoms, 512 k-points, spin-polarised, light settings) on 4 vCPUs, summing to 2.8 min.", "r²SCAN single point, 10 runs (spin-polarised): from 4 s (14 atoms, 288 k-points, light settings) to 18 s (14 atoms, 756 k-points) on 16 vCPUs, summing to 83 s.", "r²SCAN single point (14 atoms, 756 k-points, spin-polarised): 3 s on one H100 GPU.", "r²SCAN relaxation, 4 runs (spin-polarised): from 6 s (7 atoms, 675 k-points, 7 steps) to 12 s (14 atoms, 288 k-points, 9 steps) on 16 vCPUs (AMD EPYC), summing to 33 s.", "r²SCAN relaxation, 2 runs (14 atoms, 405 k-points, spin-polarised): 4 s (7 steps) and 6 s (14 steps) on one H100 GPU.", "r²SCAN relaxation (7 atoms, 675 k-points, 7 steps): 15 s on 4 vCPUs (Intel Xeon).", "r²SCAN single point, 4 runs (spin-polarised, light settings): from 18 s to 99 s (both of those: 7 atoms, 576 k-points) on 4 vCPUs, summing to 3.9 min.", "r²SCAN single point, 2 runs (14 atoms, 288 k-points, spin-polarised, light settings): 10 to 54 s each on 16 vCPUs.", "r²SCAN relaxation (7 atoms, 576 k-points, spin-polarised, 11 steps): 7.1 min on 4 vCPUs (Intel Xeon 6975P-C).", "PBE0 single point, 7 runs (spin-polarised): from 2.6 min to 9.8 min (both of those: 7 atoms, 200 k-points) on 16 vCPUs, summing to 40 min.", "PBE0 single point, with its SCF unconverged, 2 runs (7 atoms, 200 k-points, spin-polarised): 8.9 to 9.7 min each on 16 vCPUs (AMD EPYC).", "PBE0 relaxation, 3 runs (spin-polarised): from 8.0 min (7 atoms, 200 k-points, 8 steps) to 19 min (14 atoms, 100 k-points, 6 steps) on 16 vCPUs (AMD EPYC), summing to 35 min.", "Together these used 27 vCPU-hours and 14 s of an H100."]}}